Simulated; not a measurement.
{"formula": "Mn2ScO6", "space_group": "P-31m", "property": "band gap", "method": {"name": "HSE06, without phonons or spin–orbit coupling", "program": "The DFT code, with its own PAW data", "known_error": "In our tests on 44 magnetic insulators of 3d metals, HSE06 missed the measured gap, mostly an edge of absorption, by 0.7 eV on average, and was usually too wide."}, "notes": ["HSE06 can hold up moments and open a false gap in a compound that is really a metal, as many with one d electron or a mixed valence are.", "The remaining notes are on the crystal's structure and ground state.", "r²SCAN+U can choose the wrong magnetic order, or give one to a crystal that really has none."], "caution": "The crystal's structure or ground state is in some doubt; see the notes after the results.", "values": {"band_gap_eV": 0.32, "gap_type": null, "least_direct_gap_eV": null, "sizes_of_the_largest_moments_within_atomic_spheres_μB": {"Mn": 2.7, "O": 0.38}}, "structure": {"cell": {"a": 4.874, "c": 4.491}, "sites": [["Mn", "2c", "1/3", "2/3", 0], ["Sc", "1b", 0, 0, 0.5], ["O", "6k", 0.3553, 0, 0.2279]], "relaxed_in": "r²SCAN+U (U = 1.7 eV on Mn)", "starting_structure": "a calculated one from the Alexandria database"}, "ground_state": {"method": "r²SCAN+U", "program": "dft", "energy_above_hull_meV_per_atom": 82, "band_gap_eV": 0.0, "magnetic_order": "ferromagnetic"}, "notes_on_the_results": {"notes": ["By itself the majority spin has a gap of 0.32 eV, and the minority spin one of 3.98.", "The band edges were sought over the whole zone, but the least direct gap wasn't.", "HSE06's state is the lowest that the DFT code found in a search among other orbitals, spin states and valences, in the ground state's cell and magnetic order.", "It lies 10 meV per atom below the state that HSE06 reaches without a search, which has no gap.", "Atoms of O whose moments are alike in size in r²SCAN+U, at about 0.14 μB, have from 0.03 to 0.38 μB in it.", "Its electrons have less symmetry than the structure, which wasn't relaxed in that state.", "A distortion would probably widen the gap.", "The search can miss a lower state, and doesn't try orders of the charges or orbitals that need a larger cell.", "The gap is from a k-mesh of 216 points, and changes by under 1% on one of 512.", "The remaining notes are on the crystal's structure and ground state.", "The crystal comes out as a metal with its U, which suits insulators: a U favours moments, and an order of charges or orbitals that would open a gap can be missed."]}, "run_times": {"this_property": ["HSE06 single point (9 atoms, 6×6×6 k-mesh, spin-polarised): 24 s on 16 vCPUs (Intel Xeon).", "HSE06 search for a lower state of the electrons (9 atoms, 6×6×6 k-mesh, spin-polarised): 2.7 min on 16 vCPUs (Intel Xeon).", "HSE06 single point with a search for the band edges (9 atoms, 6×6×6 k-mesh, spin-polarised): 25 s on 16 vCPUs (Intel Xeon).", "HSE06 single point with a search for the band edges, on a denser k-mesh (9 atoms, 8×8×8 k-mesh, spin-polarised): 54 s on 16 vCPUs (Intel Xeon).", "Together these used 71 vCPU-minutes."]}}